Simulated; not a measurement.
{"material": "amorphous SiO₂/largely crystalline HfO₂ with an oxide layer of 50% Ge and 50% Lu, at 10.9×10¹⁴ cations/cm²", "family": "thinner and thicker dipole layers between amorphous silica and largely crystalline hafnia", "design": {"dopant": "Ge", "codopant": "Lu", "share": 50, "cations": 12}, "added_cations_1e14_per_cm2": {"Ge": 5.44, "Lu": 5.44}, "method": "Learned potentials made this structure. NEP89 quenched the two films, and PET-MAD relaxed them, and then, with every mass set to 25 u, melted the middle of the stack at 5000 K, held it at 3200 K for 4.5 ps, cooled it to 1400 K in 9 ps and then to 100 K, and relaxed it. r²SCAN at 500 eV (PAW, Γ point, dipole correction) then relaxed it for up to 12 steps, towards 0.12 eV/Å. Atoms tagged 0 stayed where the potentials put them, and those tagged 2 moved as one body. The undoped stacks' and crystalline oxides' values were calculated beforehand in the DFT code, with the same PAW files. A threshold shift is the vacuum step of a blank, which is the same stack with a layer of HfO₂, less this stack's. The blank's layer has as many cations as this one. What HSE06 adds to the blank is taken from a blank with eight. No cell was tested for whether bonds still join the silica to the hafnia.", "check_against_measurements": "At this dose the method failed its check. With La, Al and Y, mean shifts from the blank were 0.37 V off, where predicting no shift gives 0.29, though the three came out in the measured order. From the stack with no layer, which wasn't the check's zero, they were 0.20 V off. The measured values were interpolated or scaled from other doses, and the other elements and quantities are unchecked at this one. No measured shift was compared for Ge. No measured shift was compared for Lu.", "limits": "There is no silicon channel, gate metal or fixed charge, and the layer was put at the interface by hand. The potentials have no explicit long-range electrostatics. PET-MAD's energies favour large dipoles more than r²SCAN's do, so it probably exaggerates differences between layers. The slab's free faces can set its gap. The melt's height is fixed by an assumed volume for each oxide, which the added thickness mostly repeats.", "note": "This is one small glass. Its step scatters from glass to glass by 0.6 to 1.2 V, depending on the layer, so only the mean of many is a prediction. A state's shares are as the DFT code divides it among the atoms, and another division would give other shares.", "zero_of_the_shifts": "The blank only adds HfO₂ to HfO₂, which should shift nothing, yet its vacuum step lies 0.41 ± 0.05 V from that of the stack with no layer, for an unknown cause. So the zero of these shifts is unsure by about that much, and those from the blank were mostly more negative than the measured ones. This layer's mean shift is negative from the blank and positive from the stack with no layer, so the calculation doesn't show which way it moves a threshold.", "threshold_shift_of_all_cells_V": {"mean": -0.181, "standard_error": 0.082, "cells": 127, "mean_from_the_stack_with_no_layer": 0.219}, "r2SCAN": {"vacuum_step_hafnia_less_silica_eV": -1.706, "slab_gap_eV": 3.813, "highest_filled_state_shares": {"O": 0.86, "Si": 0.02, "Hf": 0.0, "Lu": 0.11, "Ge": 0.01}, "lowest_empty_state_shares": {"O": 0.46, "Si": 0.0, "Hf": 0.52, "Lu": 0.01, "Ge": 0.0}, "threshold_shift_V": -0.841, "largest_force_left_eV_per_angstrom": 0.738, "dopants": {"Ge": {"effective_coordination_number": 4.13, "oxygen_bond_angstrom": 1.769, "share_of_its_oxygens_on_Si": 0.41, "share_of_its_oxygens_on_Hf": 0.32}, "Lu": {"effective_coordination_number": 5.22, "oxygen_bond_angstrom": 2.206, "share_of_its_oxygens_on_Si": 0.31, "share_of_its_oxygens_on_Hf": 0.5}}, "Si_O_Si_bridges": 39, "oxygens_on_one_Si": 17, "O_O_bonds": 0}, "structure_from_the_learned_potentials": {"cell_angstrom": [10.5, 10.5, 30.0], "elements": "O O Si O O O O Si Si O O Si O O O Si O O Si Si Si O O Si O O O Si O O Si Si O O O O O Si Si O O O Si Si O O Si O O Si O O O O O O O O O Si O Si Si O O O O Si Si O O Si Hf O O O Hf Hf O O O Hf O Hf O Hf Hf O O Hf Hf O O O O Hf O O O O Hf Hf O Hf Hf O O O O O O O O O Hf Hf Hf Hf O O O O O Hf O O Hf O O O O Hf O O O Hf Hf O O O Hf O O O Lu O Ge O Lu O O Ge O O Ge Lu O Lu O O O O O O O O O O O O Ge Ge O Lu O Lu Ge", "tags": "100010111010110001101101111100110011101101010001000101011110010100001000112212121111212222222122211212122112112211121222122111111112122211221221111111111111111111111111111111111", "positions_angstrom": [[0.36, 2.256, 13.896], [0.514, 7.755, 7.85], [7.578, 5.099, 5.888], [5.448, 2.96, 7.242], [0.036, 9.903, 10.395], [6.96, 9.418, 5.671], [1.36, 6.936, 11.631], [9.43, 1.754, 14.324], [2.651, 0.556, 9.297], [1.35, 4.02, 5.304], [0.021, 8.837, 20.422], [0.034, 3.964, 6.288], [1.307, 1.477, 9.34], [6.726, 9.6, 14.464], [3.249, 5.728, 5.534], [6.077, 6.374, 8.142], [7.47, 6.648, 5.314], [10.126, 6.032, 9.824], [10.382, 0.923, 9.803], [3.808, 7.034, 6.298], [5.682, 3.934, 13.311], [9.93, 5.623, 12.668], [5.039, 7.69, 5.469], [8.335, 1.279, 11.698], [4.649, 10.049, 12.67], [5.625, 9.604, 10.246], [8.583, 10.214, 12.101], [5.168, 4.886, 10.546], [6.71, 7.757, 7.575], [0.316, 5.029, 7.48], [6.855, 10.42, 9.571], [3.065, 0.416, 12.441], [4.504, 6.445, 7.672], [2.979, 3.756, 7.375], [4.212, 4.509, 13.637], [2.981, 0.22, 10.831], [9.635, 1.85, 10.888], [4.164, 3.02, 8.199], [10.302, 6.536, 11.376], [8.312, 2.025, 13.132], [4.05, 3.232, 5.051], [2.112, 6.196, 9.059], [5.555, 2.891, 5.636], [9.134, 9.249, 10.923], [9.461, 0.794, 8.482], [3.743, 1.508, 8.608], [9.966, 0.881, 6.953], [7.132, 1.214, 10.581], [0.534, 10.145, 6.64], [2.902, 4.169, 5.784], [2.411, 9.718, 8.379], [6.051, 6.004, 9.72], [6.595, 4.036, 5.124], [5.825, 2.412, 13.854], [0.008, 2.388, 6.676], [9.316, 7.796, 11.514], [6.028, 4.177, 11.728], [3.874, 5.599, 11.226], [8.555, 7.894, 15.792], [0.559, 6.25, 8.491], [9.084, 4.483, 5.722], [5.121, 9.705, 14.323], [1.488, 8.949, 7.294], [4.595, 3.791, 9.53], [8.576, 0.774, 6.142], [6.12, 1.372, 5.461], [6.996, 5.216, 7.424], [7.029, 0.372, 6.397], [4.946, 8.777, 11.459], [2.605, 8.134, 6.408], [6.599, 0.377, 8.021], [6.583, 7.89, 5.951], [1.525, 5.622, 19.247], [2.823, 0.43, 19.265], [6.442, 5.587, 24.941], [1.523, 0.339, 23.135], [6.816, 9.403, 18.854], [2.634, 9.086, 23.416], [4.379, 6.224, 16.179], [9.3, 3.838, 22.936], [0.257, 8.983, 17.012], [4.122, 3.858, 20.841], [3.598, 8.234, 10.733], [9.345, 3.81, 20.867], [4.0, 2.089, 24.905], [1.582, 2.043, 19.432], [0.047, 0.336, 24.522], [4.053, 0.34, 22.941], [9.248, 2.089, 24.896], [2.637, 2.089, 23.425], [7.884, 5.587, 23.413], [9.247, 5.592, 24.892], [6.443, 9.082, 24.941], [0.332, 2.746, 18.026], [1.191, 2.087, 24.949], [5.298, 0.334, 24.526], [4.05, 3.836, 22.941], [2.798, 5.48, 21.231], [0.411, 6.439, 17.791], [6.769, 3.835, 23.134], [4.062, 7.303, 20.763], [5.297, 7.334, 24.519], [1.755, 5.053, 14.24], [5.298, 3.835, 24.526], [7.886, 2.086, 23.418], [5.366, 5.631, 20.987], [5.352, 2.053, 21.147], [1.52, 3.837, 23.135], [6.609, 4.954, 14.244], [5.342, 8.89, 20.284], [9.297, 7.336, 22.93], [6.77, 0.336, 23.131], [8.09, 5.581, 21.266], [6.785, 5.284, 17.445], [6.748, 2.117, 19.753], [0.045, 3.837, 24.524], [6.76, 5.568, 19.455], [2.634, 5.589, 23.419], [1.189, 5.59, 24.943], [9.301, 0.341, 22.934], [1.326, 0.744, 16.275], [4.048, 7.334, 22.935], [6.442, 2.083, 24.945], [4.224, 0.234, 20.706], [0.117, 2.194, 20.836], [8.092, 0.491, 19.467], [9.543, 0.225, 20.77], [0.229, 0.422, 19.011], [5.604, 0.567, 19.072], [3.025, 8.576, 17.218], [2.126, 10.061, 13.388], [0.045, 7.336, 24.516], [8.164, 9.138, 21.322], [1.516, 7.337, 23.124], [4.0, 9.085, 24.891], [7.884, 9.086, 23.411], [10.137, 1.067, 17.095], [4.779, 6.569, 18.764], [6.768, 7.336, 23.124], [1.192, 9.084, 24.941], [9.163, 7.424, 20.822], [9.249, 9.088, 24.886], [3.998, 5.59, 24.896], [7.762, 7.431, 19.325], [4.875, 6.482, 14.065], [4.584, 0.42, 15.273], [10.173, 7.365, 16.42], [5.885, 8.636, 17.279], [7.869, 4.355, 15.909], [8.078, 9.345, 9.698], [5.606, 7.689, 12.404], [2.74, 6.744, 10.589], [6.206, 2.829, 16.578], [9.009, 2.463, 15.758], [4.476, 7.604, 17.281], [1.958, 9.385, 15.388], [3.023, 9.116, 21.328], [2.274, 3.061, 14.251], [8.021, 3.811, 19.37], [9.384, 0.15, 14.866], [9.65, 5.602, 15.56], [0.694, 7.513, 14.891], [5.451, 3.743, 19.24], [8.062, 10.304, 17.152], [10.486, 5.516, 20.454], [3.669, 2.956, 15.95], [2.417, 7.317, 19.531], [8.1, 2.134, 21.342], [3.251, 1.936, 12.808], [2.827, 2.194, 21.207], [5.11, 2.082, 15.438], [8.105, 9.57, 15.571], [4.202, 8.462, 14.736], [1.563, 9.155, 18.795], [2.728, 3.922, 19.074], [4.738, 4.382, 17.295], [0.287, 5.867, 14.209]]}, "structure_after_r2SCAN": {"cell_angstrom": [10.5, 10.5, 30.0], "elements": "O O Si O O O O Si Si O O Si O O O Si O O Si Si Si O O Si O O O Si O O Si Si O O O O O Si Si O O O Si Si O O Si O O Si O O O O O O O O O Si O Si Si O O O O Si Si O O Si Hf O O O Hf Hf O O O Hf O Hf O Hf Hf O O Hf Hf O O O O Hf O O O O Hf Hf O Hf Hf O O O O O O O O O Hf Hf Hf Hf O O O O O Hf O O Hf O O O O Hf O O O Hf Hf O O O Hf O O O Lu O Ge O Lu O O Ge O O Ge Lu O Lu O O O O O O O O O O O O Ge Ge O Lu O Lu Ge", "tags": "100010111010110001101101111100110011101101010001000101011110010100001000112212121111212222222122211212122112112211121222122111111112122211221221111111111111111111111111111111111", "positions_angstrom": [[-0.09, 2.534, 13.547], [0.514, 7.755, 7.85], [7.578, 5.099, 5.888], [5.448, 2.96, 7.242], [-0.003, 9.929, 10.411], [6.96, 9.418, 5.671], [1.351, 6.979, 11.652], [9.016, 2.022, 14.044], [2.612, 0.588, 9.242], [1.35, 4.02, 5.304], [-0.487, 9.342, 20.038], [0.034, 3.964, 6.288], [1.27, 1.504, 9.302], [6.555, 9.973, 14.179], [3.249, 5.728, 5.534], [6.077, 6.374, 8.142], [7.47, 6.648, 5.314], [10.129, 6.068, 9.843], [10.359, 0.942, 9.801], [3.808, 7.034, 6.298], [5.726, 4.182, 13.412], [9.998, 5.603, 12.695], [5.039, 7.69, 5.469], [8.195, 1.33, 11.529], [4.473, 10.216, 12.589], [5.542, 9.609, 10.193], [8.494, 10.295, 12.026], [5.125, 4.913, 10.547], [6.71, 7.757, 7.575], [0.316, 5.029, 7.48], [6.802, 10.369, 9.534], [2.942, 0.612, 12.345], [4.504, 6.445, 7.672], [2.979, 3.756, 7.375], [4.379, 4.991, 13.9], [2.943, 0.312, 10.773], [9.555, 1.889, 10.821], [4.164, 3.02, 8.199], [10.304, 6.558, 11.411], [7.91, 2.161, 12.865], [4.05, 3.232, 5.051], [2.106, 6.207, 9.054], [5.555, 2.891, 5.636], [9.095, 9.261, 10.93], [9.461, 0.794, 8.482], [3.743, 1.508, 8.608], [9.966, 0.881, 6.953], [7.021, 1.228, 10.432], [0.534, 10.145, 6.64], [2.902, 4.169, 5.784], [2.411, 9.718, 8.379], [6.031, 6.018, 9.722], [6.595, 4.036, 5.124], [5.693, 2.656, 13.994], [0.008, 2.388, 6.676], [9.313, 7.826, 11.572], [5.944, 4.262, 11.786], [3.81, 5.587, 11.19], [8.266, 8.156, 15.395], [0.559, 6.25, 8.491], [9.084, 4.483, 5.722], [4.958, 10.018, 14.215], [1.488, 8.949, 7.294], [4.618, 3.774, 9.534], [8.576, 0.774, 6.142], [6.12, 1.372, 5.461], [6.996, 5.216, 7.424], [7.029, 0.372, 6.397], [4.825, 8.873, 11.428], [2.605, 8.134, 6.408], [6.599, 0.377, 8.021], [6.583, 7.89, 5.951], [0.98, 6.111, 18.98], [2.398, 1.071, 18.785], [5.762, 6.165, 24.377], [0.843, 0.917, 22.571], [6.474, 9.903, 18.564], [1.954, 9.664, 22.853], [3.68, 6.761, 15.979], [8.62, 4.415, 22.372], [-0.081, 9.376, 16.647], [3.573, 4.391, 20.33], [3.499, 8.285, 10.729], [8.668, 4.339, 20.299], [3.32, 2.667, 24.341], [1.053, 2.572, 18.966], [-0.632, 0.913, 23.958], [3.373, 0.917, 22.377], [8.569, 2.666, 24.332], [1.957, 2.666, 22.862], [7.204, 6.164, 22.849], [8.567, 6.169, 24.328], [5.764, 9.66, 24.378], [-0.061, 3.093, 17.412], [0.511, 2.665, 24.385], [4.619, 0.911, 23.962], [3.371, 4.414, 22.378], [2.176, 6.03, 20.74], [-0.42, 6.995, 17.797], [6.09, 4.412, 22.57], [3.571, 7.851, 20.253], [4.617, 7.912, 23.955], [1.457, 4.786, 14.812], [4.618, 4.413, 23.963], [7.206, 2.664, 22.855], [4.76, 6.163, 20.541], [4.675, 2.602, 20.462], [0.84, 4.415, 22.572], [6.887, 5.078, 14.202], [4.856, 9.45, 19.985], [8.618, 7.913, 22.366], [6.09, 0.913, 22.568], [7.432, 6.094, 20.682], [6.048, 5.824, 16.85], [6.151, 2.674, 18.994], [-0.635, 4.414, 23.961], [6.126, 6.178, 18.895], [1.954, 6.166, 22.855], [0.51, 6.167, 24.379], [8.622, 0.918, 22.37], [1.068, 1.098, 15.805], [3.368, 7.912, 22.371], [5.763, 2.661, 24.381], [3.762, 0.744, 20.195], [-0.552, 2.743, 20.265], [7.641, 1.144, 18.992], [9.047, 0.703, 20.275], [-0.171, 0.866, 18.621], [5.145, 0.972, 18.592], [2.739, 9.294, 16.979], [1.927, 10.276, 13.221], [-0.635, 7.914, 23.953], [7.571, 9.671, 20.671], [0.837, 7.915, 22.561], [3.32, 9.662, 24.328], [7.204, 9.663, 22.847], [9.795, 1.283, 16.666], [4.438, 7.309, 18.399], [6.088, 7.914, 22.56], [0.512, 9.661, 24.378], [8.7, 7.853, 20.251], [8.569, 9.665, 24.323], [3.318, 6.167, 24.333], [7.316, 7.905, 18.784], [5.34, 6.787, 14.306], [4.399, 0.663, 15.194], [9.799, 7.677, 16.182], [5.632, 9.132, 16.914], [7.728, 4.566, 16.192], [8.033, 9.306, 9.7], [5.533, 7.848, 12.4], [2.706, 6.756, 10.599], [6.049, 2.917, 16.754], [8.597, 2.658, 15.487], [4.117, 8.242, 16.826], [1.615, 9.583, 15.154], [2.37, 9.676, 20.691], [1.799, 2.727, 14.436], [7.607, 4.408, 18.549], [9.137, 0.423, 14.624], [9.381, 5.851, 15.542], [0.563, 7.556, 14.851], [4.916, 4.391, 18.741], [7.857, 10.557, 16.893], [9.934, 6.035, 20.222], [3.454, 3.032, 15.957], [1.98, 7.738, 18.949], [7.303, 2.909, 20.756], [3.058, 2.115, 12.806], [2.131, 2.871, 20.735], [4.958, 2.271, 15.528], [7.863, 9.84, 15.31], [4.148, 8.731, 14.707], [1.231, 9.692, 18.553], [2.2, 4.496, 18.558], [3.981, 4.891, 16.83], [0.192, 5.826, 14.317]]}, "run_times": ["melt and quench of 2 cells with the learned potential PET-MAD, 64 runs (177 atoms): 4,263 to 6,006 s each on 4 vCPUs (AMD EPYC).", "r²SCAN relaxation, 127 runs (177 atoms): 154 to 1,325 s each on 16 vCPUs (AMD EPYC, Intel Xeon).", "HSE06 single point, 4 runs (177 atoms): 616 to 988 s each on 16 vCPUs (AMD EPYC, Intel Xeon).", "r²SCAN relaxation (177 atoms): 655 s on 16 vCPUs (Intel Xeon)."]}